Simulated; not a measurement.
{"formula": "BaCuScSeS2", "space_group": "Cmcm", "property": "Bader charges", "method": {"name": "r²SCAN, with Bader's analysis of the density", "program": "our DFT code", "known_error": "In our tests on over 100 crystals, our DFT code's and VASP's mean charges of an element differed by 0.01 e in the median, and by about 0.3 e at most, in perchlorates, where our DFT code's match a calculation with all the electrons."}, "notes": ["A Bader charge is not an oxidation state: in a salt it's usually smaller, and in an alloy it also counts how the atoms share the space.", "Our own script averages the atoms' charges, and gives any maximum of the density on a bond between two like atoms of a non-metal or metalloid to those atoms.", "The remaining notes are on the crystal's structure and ground state.", "r²SCAN puts Cu's and Ag's filled d levels too high, so such a compound's gap is typically 0.6 to 1.1 eV too narrow, and can close."], "structure": {"cell": {"a": 3.945, "b": 13.688, "c": 10.054}, "sites": [["Ba", "4c", 0, 0.2446, 0.25], ["Cu", "4c", 0, 0.5342, 0.25], ["Sc", "4a", 0, 0, 0], ["Se", "4c", 0, 0.9292, 0.25], ["S", "8f", 0, 0.3768, 0.5571]], "relaxed_in": "r²SCAN", "starting_structure": "a calculated one from the Open Quantum Materials Database"}, "values": {"mean_charges_e": {"Ba": 1.47, "Cu": 0.38, "Sc": 1.85, "Se": -1.15, "S": -1.27}, "mean_basin_volumes_Å3": {"Ba": 25.9, "Cu": 13.0, "Sc": 10.5, "Se": 28.3, "S": 29.0}}, "ground_state": {"method": "r²SCAN", "program": "our DFT code", "energy_above_hull_meV_per_atom": 27, "magnetic_order": "none"}, "run_times": {"this_property": ["Our DFT code, r²SCAN single point with Bader charges (12 atoms, 144 k-points): 29 s on 4 vCPUs (AMD EPYC)."]}}